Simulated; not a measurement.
{"formula": "Ag3Br2Cl", "space_group": "P3m1", "property": "band gap under pressure", "method": {"name": "r²SCAN+rVV10, from cells of slightly less and more volume with the shape and atoms relaxed, at 0 K", "program": "dft", "known_error": "In our tests of r²SCAN on nine mostly stiff crystals without moments, the gap's dE/d ln V was on average 1.0 eV from the measured one and its dE/dP 7 meV per GPa, though a soft crystal's error per GPa can be many times that."}, "notes": ["The remaining notes are on the crystal's structure and ground state.", "r²SCAN+rVV10 puts Cu's and Ag's filled d levels too high, so such a compound's gap is typically 1 to 2 eV too narrow, and can close."], "caution": "Some of these results are doubtful; see the notes after them.", "values": {"gap_slope_with_pressure_meV_per_GPa": -41.2, "gap_slope_with_log_volume_eV": 1.45, "least_direct_gap_slope_with_log_volume_eV": 1.45, "hydrostatic_bulk_modulus_GPa": 35.2}, "structure": {"cell": {"a": 4.319, "c": 10.555}, "sites": [["Ag", "1a", 0, 0, 0], ["Ag", "1b", "1/3", "2/3", 0.3479], ["Ag", "1c", "2/3", "1/3", 0.6556], ["Br", "1a", 0, 0, 0.7469], ["Br", "1b", "1/3", "2/3", 0.0925], ["Cl", "1c", "2/3", "1/3", 0.4125]], "relaxed_in": "r²SCAN+rVV10", "starting_structure": "a calculated one from the Alexandria database"}, "ground_state": {"method": "r²SCAN+rVV10", "program": "dft", "energy_above_hull_meV_per_atom": 84, "band_gap_eV": 1.41, "magnetic_order": "none"}, "notes_on_the_results": {"notes": ["With 2% less and more volume (steps of 0.02 in ln V), and the shape and atoms relaxed, the pressure changes by +0.73 and −0.68 GPa, which is a bulk modulus of 35.2 GPa. Each 1% of volume changes a by 0.20% and c by 0.60%.", "The r²SCAN+rVV10 gap changes by −30 meV when squeezed and by +28 meV when stretched, so dE/d ln V is 1.45 eV and dE/dP is −41.2 meV per GPa.", "The gap stays direct, so the least direct gap has nearly the same slope.", "A small strain leads to a lower energy, so the structure may be unstable, and these results are for it with its symmetry kept."]}, "run_times": {"this_property": ["r²SCAN+rVV10 relaxation in a fixed cell, 7 runs (6 atoms, 243 k-points): from 5 s (1 step) to 16 s (3 steps) on 16 vCPUs (Intel Xeon), summing to 70 s.", "r²SCAN+rVV10 single point with band energies, 3 runs (6 atoms, 81 k-points, bands at 33 k-points): 11 s each on 4 vCPUs (Intel Xeon), summing to 33 s.", "Together these used 21 vCPU-minutes."]}}